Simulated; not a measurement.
{"property": "core-level binding energies and their shifts (XPS)", "surface": "Ru(0001), with a quarter layer of O in hcp hollows (2×2)", "species": "SiH3 (silyl radical), after a reaction on the surface. It is split into SiH2 (bonded to the surface's O and Ru) and H (bonded to the surface's Ru). Within the adsorbate 1 Si–H bond opened. Within the slab 2 Ru–O bonds opened.", "structure_from": "r²SCAN+rVV10 in our DFT code relaxed it, after a search with a learned potential. That search was for the whole adsorbate and met this product on the way, so other products may lie lower, and the barrier to it wasn't calculated. In that functional it lies at -4.13 eV from the clean slab and the free adsorbate.", "series": ["Core levels of the products of the adsorption of SiHx on Ru(0001), with a quarter layer of O in hcp hollows (2×2), changing the number of H", "Core levels of the products of the adsorption of SiH3 on the metals, nitrides and oxides that meet in selective deposition, changing the surface", "Core levels of the products of the adsorption of SiH3 on Ru(0001), changing how the surface is ended"], "slab": "The slab was cut from the bulk crystal, with 4 atomic layers. The lowest 2 are held at the bulk's places. Here its cell has 64 Ru, 4 O, Si and 3 H in all, on 1.01 nm², which makes 0.99 of the added species per nm².", "definition": "A binding energy is the energy that takes one electron out of that atom's core shell, with the other electrons relaxed and the nuclei held, as in the main line of an X-ray photoelectron spectrum (XPS). It counts from the Fermi level. For a shift from a gas, the clean face's work function is added. A shift is this line less the other, so that a positive one is a higher binding energy. Its initial-state part is the change in the depth of the shell's Kohn–Sham level without a hole, and its final-state part is the rest, which is negative where the hole is better screened. Satellites, multiplets and vibrations are left out.", "method": "Plane-wave PAW DFT in VASP 6.6.1, in r²SCAN, RPBE and PBEsol, all on that one structure, with a cutoff of 450 eV, real-space projectors, Gaussian smearing of 0.15 eV, a shifted 3×3 mesh, and the Coulomb kernel cut off across the vacuum. The PAW files are Ru, O, Si_GW and H. Each energy is the difference of two self-consistent total energies, with and without the hole (ΔSCF). The hole is spherical and has no spin, and the rest of the core is frozen. The runs have no spin. The electron goes to the Fermi level. Our own classical correction, for a charge and its mirror image with the calculated dipole, takes out the repulsion of the hole's periodic images. Charges are Bader's, from critic2, and count the hole's own. They're only a rough guide to a shift, since a hole makes its atom's basin swell, and the border between two atoms of one element moves easily. So a species' gain of Bader electrons overstates what the hole draws from the slab, most of all where its atom is bonded to the surface. A bond here is a distance within about 0.4 Å of the sum of two covalent radii. For H that is 0.3 Å, but one of the species' that bridges to the surface stays bonded until it's about a fifth further off than in the free molecule.", "scale": "The calculation gives only differences, so each functional is made to match one measured line of each element, which no shift depends on: Si 2p3/2 at 107.1 eV in SiH4 gas (our estimate from the 107.3 eV that Ozaki et al., 2016 give for Si 2p, which we take for the doublet's centre); Ru 3d5/2 at 280 eV from the Fermi level in ruthenium (as given by the X-Ray Data Booklet); O 1s at 539.9 eV in H2O gas (as given by Ozaki et al., 2016).", "known_errors": "Our lab check was on faces of metals, clean and with atoms or small molecules. r²SCAN missed 19 measured shifts of the substrate's own top atoms by 0.07 eV on average, or 20% of their mean size (RPBE by 0.06 eV and PBEsol by 0.06 eV), and by 0.1 at most, and had the right sign in 15 of the 15 of 0.2 eV or more. It missed 34 binding energies by 0.20 eV on average, or 0.05% (RPBE by 0.26 eV and PBEsol by 0.27 eV), and by 0.7 at most. In a change of those from one species or surface to another it missed by 0.29 eV, or 23% of the changes' mean size. That met our own marks. It had no case like this one, with such a species on this sort of substrate, so these values' errors may be larger. On the molecules by which we chose the PAW files, r²SCAN's shifts differed on average from those of all-electron PySCF, whose whole core relaxes, by 0.18 eV for Si (7%; 6 molecules; 0.11 eV in the final-state part alone), 0.34 eV for Ru (5%; 3 molecules; 0.07 eV in the final-state part alone) and 0.03 eV for O (2%; 8 molecules; 0.05 eV in the final-state part alone). In tests on Al, Cu or Ru, a line moved by 0.02 eV on average and 0.07 at most with the holes twice as far apart, at the same coverage (6 holes, in PBEsol); by 0.01 eV on average and 0.02 at most with a finer k-mesh (6 holes, in PBEsol); by 0.04 eV on average and 0.14 at most with a cutoff of 600 eV and exact projectors (6 holes, in r²SCAN). At the top of a tall species the holes' distance moved one by 0.11 eV. No thicker slab of a metal was tested. No shift of a surface species from a free molecule was checked against measurements, and such a one also has the error of the face's vacuum level. The lines are for this coverage, and include the field of the species in the other cells. In three PBEsol tests outside metals, a quarter of the coverage moved a line by 0.14 to 0.37 eV, or 14 to 27% of the species' change to the vacuum level. A line also depends on its structure: bonds 0.02 Å shorter moved one molecule's Hf 4f by 0.22 eV.", "substrate": {"about": "Its own lines are of a hole in a supercell of 96 atoms of the bulk crystal, at the slab's calculated lattice. The scales' crystals have lattices of their own, so even a pure metal's line can differ a little from the one that sets its scale.", "binding_energy_eV": {"Ru 3d5/2": {"r²SCAN": 279.99, "RPBE": 280.0, "PBEsol": 279.99}}, "clean_face's_work_function_eV": {"r²SCAN": 5.21, "RPBE": 5.02, "PBEsol": 5.3}, "work_function_with_the_species_in_r²SCAN_eV": 5.3}, "lines": [{"line": "Si 2p3/2", "atom": "Si1", "which_is": "Si in SiH2, bonded to 2 H, and to O and 2 Ru of the surface", "atoms_like_it_with_itself": 1, "bond_lengths_ang": {"H": [1.48, 1.74], "surface O": [1.62], "surface Ru": [2.4, 2.47]}, "height_over_the_clean_face's_outermost_heavy_atom_ang": 0.8, "binding_energy_eV": {"r²SCAN": 99.73, "RPBE": 99.76, "PBEsol": 99.77}, "shifts": [{"from": "free SiH4's Si bonded to 4 H", "eV": {"r²SCAN": -2.16, "RPBE": -2.32, "PBEsol": -2.02}, "initial-state_part_in_r²SCAN_eV": 1.27, "final-state_part_in_r²SCAN_eV": -3.43}], "in_r²SCAN": {"bader_charge_without_and_with_the_hole_e": [2.19, 1.38], "species'_gain_of_bader_electrons_with_the_hole": 1.25, "correction_for_the_hole's_images_already_included_eV": -0.01}}, {"line": "Ru 3d5/2", "atom": "Ru2", "which_is": "surface Ru bonded to H and 9 Ru, and to Si of the species", "atoms_like_it_with_itself": 2, "bond_lengths_ang": {"H": [1.7], "Ru": "2.60 to 2.72", "species Si": [2.47]}, "height_over_the_clean_face's_outermost_heavy_atom_ang": -1.2, "binding_energy_eV": {"r²SCAN": 279.72, "RPBE": 279.74, "PBEsol": 279.72}, "shifts": [{"from": "the substrate's own line", "eV": {"r²SCAN": -0.28, "RPBE": -0.26, "PBEsol": -0.27}, "initial-state_part_in_r²SCAN_eV": -0.36, "final-state_part_in_r²SCAN_eV": 0.08}], "in_r²SCAN": {"bader_charge_without_and_with_the_hole_e": [-0.05, -0.34], "correction_for_the_hole's_images_already_included_eV": 0.0}}, {"line": "O 1s", "atom": "O3", "which_is": "surface O bonded to Ru, and to Si of the species", "atoms_like_it_with_itself": 1, "bond_lengths_ang": {"Ru": [2.05], "species Si": [1.62]}, "height_over_the_clean_face's_outermost_heavy_atom_ang": 0.9, "binding_energy_eV": {"r²SCAN": 529.01, "RPBE": 529.1, "PBEsol": 529.24}, "in_r²SCAN": {"bader_charge_without_and_with_the_hole_e": [-1.31, -0.85], "correction_for_the_hole's_images_already_included_eV": -0.01}}, {"line": "Ru 3d5/2", "atom": "Ru4", "which_is": "surface Ru bonded to H and 9 Ru", "atoms_like_it_with_itself": 2, "bond_lengths_ang": {"H": [1.93], "Ru": "2.54 to 2.73"}, "height_over_the_clean_face's_outermost_heavy_atom_ang": -1.2, "binding_energy_eV": {"r²SCAN": 279.58, "RPBE": 279.6, "PBEsol": 279.61}, "shifts": [{"from": "the substrate's own line", "eV": {"r²SCAN": -0.41, "RPBE": -0.4, "PBEsol": -0.39}, "initial-state_part_in_r²SCAN_eV": -0.35, "final-state_part_in_r²SCAN_eV": -0.06}], "in_r²SCAN": {"bader_charge_without_and_with_the_hole_e": [0.05, -0.24], "range_of_the_like_atoms'_initial-state_shifts_from_this_one_eV": [0.0, 0.16], "correction_for_the_hole's_images_already_included_eV": 0.0}}], "agreement_of_the_functionals": {"shifts_whose_sign_they_agree_on": 3, "shifts_whose_sign_they_disagree_on": 0, "their_mean_span": "0.11 eV, or 12% of the shifts' mean size"}, "clean_face's_top_atoms'_binding_energies_in_r²SCAN_eV": ["O bonded to 3 Ru, 0.0 Å deep: 530.12", "Ru bonded to O and 9 Ru, 1.1 Å deep: 280.10", "Ru bonded to 9 Ru, 1.2 Å deep: 279.49", "Ru bonded to 12 Ru, 3.2 Å deep: 280.20"], "structure": {"about": "In Å, with z along the outward normal. The atoms with lines are numbered, and the rest of the species and the slab's nearest atoms follow.", "cell_ang": [[10.788, 0.0, 0.0], [-5.394, 9.343, 0.0], [0.0, 0.0, 20.0]], "atoms": ["Si1 0.00 0.00 0.00", "Ru2 -1.19 0.90 -1.97", "O3 1.38 0.85 0.08", "Ru4 1.52 -3.74 -2.01", "H -0.49 -0.44 1.33", "H -1.31 1.11 -0.28", "H 1.45 -2.17 -0.89", "Ru 1.54 0.94 -1.96", "Ru 0.13 -1.47 -1.90", "Ru 2.88 -2.99 -4.03", "Ru 1.52 -5.36 -4.01", "Ru 0.15 -3.01 -4.06", "Ru -2.56 1.69 -4.02", "Ru 0.19 1.68 -4.04", "Ru -1.18 -0.69 -4.04", "Ru 2.92 -1.47 -1.97", "Ru 4.21 -3.68 -1.93", "Ru -3.89 0.99 -1.92", "Ru -2.61 3.20 -1.92", "Ru 0.24 3.20 -1.93", "Ru -1.20 -3.69 -1.93", "Ru -2.47 -1.50 -1.91", "Ru 0.24 -6.16 -1.92", "O 4.22 -5.31 -0.81", "O -3.90 -0.67 -0.80", "O -1.17 -5.33 -0.80", "Ru 2.79 3.21 -1.94", "Ru 4.18 0.87 -2.01"]}, "run_times": ["the ground state of a slab in VASP, in PBEsol and then RPBE and then r²SCAN (72 atoms): 1,796 s on 16 vCPUs (AMD EPYC).", "a core hole of a slab in VASP, in PBEsol and then RPBE and then r²SCAN, 4 runs (72 atoms): 1,018 to 2,309 s each on 16 vCPUs (AMD EPYC)."]}